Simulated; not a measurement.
{"material": "amorphous SiO₂/largely crystalline HfO₂ with an oxide layer of 75% Al and 25% Sn", "family": "dipole layers between amorphous silica and largely crystalline hafnia", "design": {"dopant": "Sn", "codopant": "Al", "share": 75}, "added_cations_1e14_per_cm2": {"Al": 5.44, "Sn": 1.81}, "method": "Learned potentials made this structure. NEP89 quenched the two films, and PET-MAD relaxed them, and then, with every mass set to 25 u, melted the middle of the stack at 5000 K, held it at 3200 K for 4.5 ps, cooled it to 1400 K in 9 ps and then to 100 K, and relaxed it. r²SCAN at 500 eV (PAW, Γ point, dipole correction) then relaxed it for up to 12 steps, towards 0.12 eV/Å. Atoms tagged 0 stayed where the potentials put them, and those tagged 2 moved as one body. The undoped stacks' and crystalline oxides' values were calculated beforehand in the DFT code, with the same PAW files. A threshold shift is the vacuum step of a blank, which is the same stack with a layer of HfO₂, less this stack's.", "check_against_measurements": "This method missed its check: for six elements, differences between mean shifts were 0.32 V off, where 0.25 was allowed and predicting no change gives 0.44. That supports a large change's direction, and not its size. The other quantities are unchecked. Measured with Al alone, in other stacks: +40 mV for each 10¹⁴/cm² (Suarez-Segovia et al., IEEE Electron Device Letters), and +0.12 V for 0.56 nm of its oxide (Zheng et al., IEEE Transactions on Electron Devices, 2022). No measured shift was compared for Sn.", "limits": "There is no silicon channel, gate metal or fixed charge, and the layer was put at the interface by hand. The potentials have no explicit long-range electrostatics. PET-MAD's energies favour large dipoles more than r²SCAN's do, so it probably exaggerates differences between layers. The slab's free faces can set its gap. The melt's height is fixed by an assumed volume for each oxide, which the added thickness mostly repeats.", "note": "This is one small glass. Its step scatters from glass to glass by 0.6 to 1.2 V, depending on the layer, so only the mean of many is a prediction. A state's shares are as the DFT code divides it among the atoms, and another division would give other shares.", "zero_of_the_shifts": "The blank only adds HfO₂ to HfO₂, which should shift nothing, yet its vacuum step lies 0.26 ± 0.05 V from that of the stack with no layer, for an unknown cause. So the zero of these shifts is unsure by about that much, and those from the blank were mostly more negative than the measured ones. This layer's mean shift is negative from the blank and positive from the stack with no layer, so the calculation doesn't show which way it moves a threshold.", "threshold_shift_of_all_cells_V": {"mean": -0.05, "standard_error": 0.076, "cells": 117, "mean_from_the_stack_with_no_layer": 0.253}, "r2SCAN": {"vacuum_step_hafnia_less_silica_eV": -2.42, "slab_gap_eV": 3.922, "highest_filled_state_shares": {"Si": 0.0, "O": 0.94, "Hf": 0.05, "Al": 0.0, "Sn": 0.0}, "lowest_empty_state_shares": {"Si": 0.01, "O": 0.51, "Hf": 0.34, "Al": 0.03, "Sn": 0.11}, "threshold_shift_V": 0.398, "largest_force_left_eV_per_angstrom": 0.067, "dopants": {"Al": {"effective_coordination_number": 3.82, "oxygen_bond_angstrom": 1.777, "share_of_its_oxygens_on_Si": 0.5, "share_of_its_oxygens_on_Hf": 0.5}, "Sn": {"effective_coordination_number": 4.94, "oxygen_bond_angstrom": 2.027, "share_of_its_oxygens_on_Si": 0.4, "share_of_its_oxygens_on_Hf": 0.7}}, "Si_O_Si_bridges": 41, "oxygens_on_one_Si": 14, "O_O_bonds": 0}, "structure_from_the_learned_potentials": {"cell_angstrom": [10.5, 10.5, 29.0], "elements": "Si O Si O Si O Si Si O O O Si O Si O O O Si O O O O Si O Si O O O O Si O O O O O O Si Si Si Si Si O O O O O Si O O O O O O O O O Si O O O Si Si O O O Si O Si O O Si Si O O Hf Hf O O Hf O Hf O O O O Hf Hf O Hf O Hf O O Hf O O O O O Hf O Hf O O O O Hf O O O O Hf O O Hf O O Hf Hf O O Hf O Hf Hf O Hf O O O Hf O O O Hf O O O O O O Hf Hf O Al O Al Al O O O Al O O O Al O Al O O O O Sn O Sn", "tags": "010100001111110111111101100110010010111010000111100000100001010011010010121221122121122112221112211121211111221211112211122212121221221222121222111111111111111111111", "positions_angstrom": [[3.743, 9.258, 7.455], [5.217, 1.184, 11.213], [0.996, 9.025, 6.614], [7.041, 4.719, 19.916], [5.669, 6.847, 7.622], [3.729, 0.395, 7.669], [1.188, 6.043, 6.294], [9.689, 3.949, 6.063], [9.026, 9.575, 12.696], [2.302, 6.138, 12.193], [7.259, 5.502, 11.043], [8.706, 1.341, 9.497], [1.249, 7.861, 10.458], [9.968, 3.43, 11.109], [6.398, 7.084, 9.047], [3.687, 7.66, 14.187], [6.409, 4.202, 13.385], [3.015, 9.086, 13.585], [8.685, 2.729, 10.368], [8.815, 0.022, 10.387], [5.028, 6.035, 12.343], [10.299, 6.856, 12.476], [3.985, 4.706, 6.416], [6.559, 9.562, 11.536], [9.997, 4.692, 14.048], [5.349, 4.508, 5.49], [6.988, 3.467, 7.324], [5.273, 3.766, 10.989], [1.874, 1.082, 12.854], [10.188, 5.199, 8.729], [9.614, 4.097, 7.69], [0.456, 2.167, 11.121], [8.946, 6.193, 9.013], [3.477, 3.138, 6.654], [9.645, 4.098, 12.561], [4.702, 2.614, 8.736], [6.031, 4.856, 11.93], [10.238, 2.859, 16.317], [4.576, 2.45, 10.389], [4.295, 1.884, 7.352], [5.395, 10.426, 12.225], [2.595, 9.152, 6.306], [4.532, 5.652, 7.666], [8.241, 4.316, 5.358], [0.747, 9.041, 8.225], [2.992, 2.306, 10.72], [1.262, 7.308, 11.961], [8.286, 7.93, 10.728], [1.597, 8.591, 12.966], [8.18, 1.117, 6.32], [0.695, 7.567, 5.947], [9.844, 1.242, 8.329], [0.072, 10.287, 6.126], [0.232, 5.026, 5.477], [1.785, 10.459, 10.34], [2.716, 5.594, 5.891], [6.854, 4.629, 6.172], [5.634, 1.477, 6.539], [7.288, 1.22, 8.73], [5.843, 0.144, 13.774], [9.772, 1.103, 6.678], [8.153, 9.411, 11.339], [5.046, 8.304, 7.119], [3.22, 8.6, 8.848], [3.984, 9.592, 12.384], [7.694, 6.645, 9.954], [6.85, 6.189, 6.682], [1.761, 9.05, 9.504], [0.929, 5.877, 7.906], [10.278, 2.436, 5.879], [1.814, 1.324, 11.262], [7.044, 1.832, 7.234], [7.203, 8.571, 17.075], [3.15, 3.015, 21.63], [3.722, 1.154, 17.059], [1.902, 6.507, 23.216], [6.005, 4.762, 23.64], [5.613, 0.955, 16.488], [2.615, 10.042, 19.469], [0.755, 4.758, 23.642], [1.902, 3.009, 23.216], [9.389, 1.302, 20.022], [8.4, 3.009, 21.63], [4.387, 0.259, 18.913], [9.944, 9.904, 17.849], [9.814, 8.257, 22.112], [7.152, 3.01, 23.216], [7.2, 5.799, 17.785], [2.635, 3.298, 19.577], [0.757, 8.258, 23.636], [4.564, 8.261, 22.112], [5.679, 10.011, 21.826], [1.975, 1.422, 19.744], [5.741, 4.463, 18.401], [6.765, 2.672, 18.494], [0.757, 1.26, 23.639], [8.399, 6.513, 21.629], [4.342, 6.155, 17.914], [8.005, 0.644, 15.97], [3.039, 6.526, 19.484], [3.198, 4.763, 23.588], [8.351, 6.456, 19.474], [0.428, 6.506, 21.826], [2.85, 2.247, 15.386], [4.25, 8.311, 19.904], [9.63, 8.145, 20.024], [5.782, 9.112, 18.604], [9.504, 6.927, 17.589], [0.43, 3.01, 21.826], [3.148, 10.009, 21.628], [6.192, 3.615, 16.26], [9.814, 4.758, 22.113], [1.762, 5.032, 19.367], [4.291, 4.687, 19.985], [6.476, 9.82, 15.459], [4.816, 8.936, 16.622], [8.449, 1.263, 23.588], [1.901, 10.008, 23.213], [8.716, 9.916, 19.518], [1.101, 4.671, 14.274], [0.242, 1.324, 15.628], [9.815, 1.26, 22.112], [6.006, 1.26, 23.641], [7.15, 6.51, 23.215], [8.473, 3.11, 19.521], [3.199, 8.26, 23.586], [0.589, 8.138, 17.42], [3.198, 1.262, 23.581], [7.086, 8.054, 19.669], [8.446, 4.761, 23.584], [4.564, 4.761, 22.113], [1.097, 3.605, 16.753], [8.45, 8.26, 23.588], [8.398, 10.011, 21.63], [7.825, 6.881, 16.222], [5.678, 3.01, 21.827], [3.149, 6.51, 21.629], [6.007, 8.263, 23.639], [3.85, 2.953, 18.016], [0.426, 10.009, 21.826], [1.734, 8.124, 19.137], [4.566, 1.26, 22.11], [7.152, 10.01, 23.217], [5.678, 6.512, 21.825], [2.246, 3.96, 15.388], [7.038, 0.089, 18.86], [9.645, 10.498, 16.207], [1.827, 1.051, 14.56], [9.571, 4.746, 19.931], [7.624, 8.282, 14.635], [0.125, 4.559, 10.138], [3.611, 6.074, 13.266], [2.757, 10.08, 14.827], [2.262, 10.317, 17.503], [9.104, 2.617, 17.467], [7.041, 2.072, 16.814], [9.196, 6.078, 14.66], [5.67, 4.603, 14.906], [5.886, 6.285, 15.526], [10.222, 8.934, 15.504], [3.752, 4.948, 14.813], [9.416, 3.578, 15.116], [9.473, 8.037, 13.807], [2.091, 7.16, 16.566], [4.054, 7.127, 16.151]]}, "structure_after_r2SCAN": {"cell_angstrom": [10.5, 10.5, 29.0], "elements": "Si O Si O Si O Si Si O O O Si O Si O O O Si O O O O Si O Si O O O O Si O O O O O O Si Si Si Si Si O O O O O Si O O O O O O O O O Si O O O Si Si O O O Si O Si O O Si Si O O Hf Hf O O Hf O Hf O O O O Hf Hf O Hf O Hf O O Hf O O O O O Hf O Hf O O O O Hf O O O O Hf O O Hf O O Hf Hf O O Hf O Hf Hf O Hf O O O Hf O O O Hf O O O O O O Hf Hf O Al O Al Al O O O Al O O O Al O Al O O O O Sn O Sn", "tags": "010100001111110111111101100110010010111010000111100000100001010011010010121221122121122112221112211121211111221211112211122212121221221222121222111111111111111111111", "positions_angstrom": [[3.743, 9.258, 7.455], [5.216, 1.134, 11.188], [0.996, 9.025, 6.614], [7.372, 4.3, 19.682], [5.669, 6.847, 7.622], [3.729, 0.395, 7.669], [1.188, 6.043, 6.294], [9.689, 3.949, 6.063], [9.076, 9.502, 12.639], [2.475, 6.028, 12.032], [7.346, 5.342, 10.904], [8.71, 1.286, 9.485], [1.3, 7.79, 10.402], [9.986, 3.354, 11.067], [6.398, 7.084, 9.047], [3.879, 7.509, 14.044], [6.603, 3.996, 13.225], [3.171, 8.916, 13.491], [8.679, 2.648, 10.388], [8.875, -0.076, 10.307], [5.256, 5.953, 12.308], [10.438, 6.707, 12.348], [3.985, 4.706, 6.416], [6.612, 9.531, 11.351], [10.18, 4.478, 13.999], [5.349, 4.508, 5.49], [6.988, 3.467, 7.324], [5.25, 3.712, 10.97], [1.903, 0.896, 12.73], [10.188, 5.199, 8.729], [9.614, 4.097, 7.69], [0.479, 2.101, 11.044], [8.946, 6.193, 9.013], [3.477, 3.138, 6.654], [9.692, 3.945, 12.548], [4.702, 2.614, 8.736], [6.166, 4.724, 11.835], [10.583, 2.652, 16.233], [4.576, 2.398, 10.363], [4.295, 1.884, 7.352], [5.451, 10.325, 12.106], [2.595, 9.152, 6.306], [4.532, 5.652, 7.666], [8.241, 4.316, 5.358], [0.747, 9.041, 8.225], [2.997, 2.255, 10.681], [1.399, 7.176, 11.866], [8.303, 7.81, 10.8], [1.732, 8.425, 12.924], [8.18, 1.117, 6.32], [0.695, 7.567, 5.947], [9.844, 1.242, 8.329], [0.072, 10.287, 6.126], [0.232, 5.026, 5.477], [1.795, 10.41, 10.272], [2.716, 5.594, 5.891], [6.854, 4.629, 6.172], [5.634, 1.477, 6.539], [7.288, 1.22, 8.73], [5.95, -0.069, 13.649], [9.772, 1.103, 6.678], [8.208, 9.339, 11.277], [5.046, 8.304, 7.119], [3.22, 8.6, 8.848], [4.06, 9.462, 12.254], [7.693, 6.597, 9.929], [6.85, 6.189, 6.682], [1.766, 9.007, 9.474], [0.929, 5.877, 7.906], [10.278, 2.436, 5.879], [1.825, 1.256, 11.174], [7.044, 1.832, 7.234], [7.416, 8.321, 16.879], [3.502, 2.534, 21.413], [3.804, 0.561, 16.754], [2.253, 6.026, 23.0], [6.356, 4.281, 23.424], [5.715, 0.6, 16.262], [2.824, 9.565, 19.342], [1.106, 4.277, 23.426], [2.253, 2.529, 23.0], [9.637, 0.817, 19.84], [8.751, 2.528, 21.414], [4.511, -0.261, 18.614], [10.081, 9.592, 17.657], [10.165, 7.776, 21.896], [7.503, 2.529, 23.0], [7.487, 5.473, 17.578], [2.929, 2.788, 19.364], [1.109, 7.777, 23.42], [4.915, 7.781, 21.895], [6.03, 9.53, 21.61], [2.204, 0.927, 19.613], [6.073, 4.118, 18.193], [7.1, 2.318, 18.167], [1.108, 0.779, 23.423], [8.75, 6.032, 21.413], [4.564, 5.748, 17.684], [8.161, 0.436, 15.8], [3.304, 6.049, 19.295], [3.549, 4.282, 23.372], [8.723, 6.041, 19.252], [0.779, 6.025, 21.61], [3.069, 2.015, 15.164], [4.572, 7.814, 19.724], [9.959, 7.726, 19.821], [6.023, 8.704, 18.429], [9.754, 6.686, 17.383], [0.781, 2.529, 21.61], [3.5, 9.528, 21.412], [6.294, 3.331, 16.037], [10.166, 4.277, 21.897], [2.072, 4.535, 19.209], [4.617, 4.191, 19.739], [6.674, 9.519, 15.251], [4.993, 8.651, 16.422], [8.8, 0.782, 23.371], [2.252, 9.527, 22.997], [8.9, 9.454, 19.314], [1.296, 4.406, 14.088], [0.476, 1.116, 15.499], [10.166, 0.779, 21.896], [6.358, 0.779, 23.425], [7.502, 6.03, 22.999], [8.796, 2.654, 19.298], [3.55, 7.779, 23.37], [0.914, 7.925, 17.21], [3.55, 0.781, 23.365], [7.437, 7.655, 19.424], [8.797, 4.28, 23.368], [4.915, 4.28, 21.896], [1.44, 3.434, 16.571], [8.801, 7.78, 23.372], [8.75, 9.53, 21.414], [8.098, 6.62, 16.072], [6.029, 2.529, 21.611], [3.5, 6.029, 21.413], [6.358, 7.782, 23.423], [3.981, 2.312, 17.775], [0.777, 9.528, 21.61], [2.015, 7.627, 18.954], [4.918, 0.779, 21.894], [7.504, 9.529, 23.001], [6.029, 6.031, 21.609], [2.5, 3.73, 15.171], [7.166, -0.29, 18.829], [9.824, 10.314, 16.077], [1.961, 0.889, 14.401], [9.89, 4.3, 19.732], [7.783, 7.99, 14.438], [0.112, 4.521, 10.127], [3.778, 5.947, 13.106], [2.958, 9.946, 14.739], [2.279, 9.735, 17.358], [9.684, 2.279, 17.49], [7.026, 1.753, 16.498], [9.437, 5.884, 14.556], [5.842, 4.393, 14.719], [6.11, 6.035, 15.371], [10.4, 8.776, 15.297], [3.942, 4.782, 14.622], [9.644, 3.398, 15.134], [9.62, 7.905, 13.636], [2.316, 6.875, 16.296], [4.282, 6.816, 15.97]]}, "run_times": ["melt and quench of 2 cells with the learned potential PET-MAD, 64 runs (165 atoms): 2,051 to 6,573 s each on 4 vCPUs (AMD EPYC, Intel Xeon).", "r²SCAN relaxation, 127 runs (165 atoms): 98 to 1,062 s each on 16 vCPUs (AMD EPYC, Intel Xeon).", "HSE06 single point, 3 runs (165 atoms): 389 to 684 s each on 16 vCPUs (AMD EPYC)."]}